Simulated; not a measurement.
{"formula": "Y2Ni4RuGa3", "space_group": "P-4m2", "property": "plasma frequency and Fermi velocity", "method": {"name": "r²SCAN", "program": "The DFT code and BoltzTraP2 26.3.1", "known_error": "In our tests on 28 metals, its plasma frequencies missed the measured ones by 13% in the median and were mostly too high, most of all in the magnets Fe and FeSn, at 1.7 and 2.6 times the measured."}, "notes": ["BoltzTraP2 interpolated the bands from 845 irreducible k-points. The sums over the Fermi surface are at 300 K, without spin–orbit coupling. The plasma frequency is Drude's, unscreened. All electrons are taken to have one mean free path λ, which isn't calculated. Correlations that make electrons heavier are left out.", "These are the figures of the magnetic order that is given, and can change much with that order."], "caution": "The crystal's structure or ground state is in some doubt; see the notes after the results.", "structure": {"cell": {"a": 3.914, "c": 10.287}, "sites": [["Y", "2g", 0, 0.5, 0.2516], ["Ni", "1a", 0, 0, 0], ["Ni", "1b", 0.5, 0.5, 0], ["Ni", "2g", 0, 0.5, 0.6392], ["Ru", "1c", 0.5, 0.5, 0.5], ["Ga", "1d", 0, 0, 0.5], ["Ga", "2g", 0, 0.5, 0.8701]], "relaxed_in": "r²SCAN", "starting_structure": "a calculated one from the Alexandria database"}, "values": {"plasma_frequency_eV": 3.22, "rms_fermi_velocity_1e5_m_per_s": 3.29, "resistivity_times_mean_free_path_1e-16_ohm_m2": 17.1, "lowest_plasma_frequency_eV": 1.81, "highest_plasma_frequency_eV": 3.73, "resistivity_times_mean_free_path_along_best_axis_1e-16_ohm_m2": 13.0, "resistivity_times_mean_free_path_along_worst_axis_1e-16_ohm_m2": 46.9, "spin_polarisation_of_current_percent": 2}, "ground_state": {"method": "r²SCAN", "program": "dft", "energy_above_hull_meV_per_atom": 49, "magnetic_order": "ferrimagnetic", "kind_of_order_is_decided_in_this_method": false}, "notes_on_the_results": {"notes": ["The plasma frequency is 3.73 eV in the ab plane and 1.81 along c, with a root mean square of 3.22.", "The resistivity times λ is 13.0 × 10⁻¹⁶ Ω m² in the ab plane and 46.9 along c, with a harmonic mean of 17.1.", "The mean plasma frequency is 2.25 eV for the spin of the positive moments and 2.30 eV for the spin of the negative moments, which add in squares. In these sums the two spins have 0.27 and 0.31 states per eV and atom, with root-mean-square velocities of 3.35 and 3.23 × 10⁵ m/s. With one relaxation time, the current's spin polarisation is 2%, in favour of the spin of the negative moments.", "The remaining notes are on the crystal's structure and ground state.", "DFT often gives a metal weak moments that the real one lacks, so this one's may not be real."]}, "run_times": {"this_property": ["r²SCAN single point with band energies, 8 runs (10 atoms, 648 k-points, spin-polarised): from 22 s (bands at 56 k-points) to 66 s (bands at 320 k-points) on 16 vCPUs (AMD EPYC), summing to 6.2 min.", "BoltzTraP2, band interpolation and Boltzmann transport, 4 runs (10 atoms, 19 bands): from 5 s (56 irreducible k-points) to 13 s (845 irreducible k-points) on 4 vCPUs (AMD EPYC), summing to 32 s.", "Together these used 1.7 vCPU-hours."]}}